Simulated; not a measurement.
{"material": "NbIr on SiGe(110)", "family": "metallic compounds on silicon and germanium", "design": {"semiconductor": "SiGe", "face": "(110)", "contact": "NbIr"}, "name": "NbIr on SiGe(110)", "semiconductor": "SiGe", "semiconductor_face": "(110)", "contact": "NbIr", "contact_structure": "relaxed from COD 2310164", "contact_space_group": "P4/mmm", "spin": "none, so any magnetic order is left out", "terminating_element": null, "segregated_element": null, "method": "Periodic cells of alternating semiconductor and contact, each with two interfaces and its own orientation of the contact, which takes the strain. The learned potential PET-MAD chose each cell's endings and arrangement. Our DFT code then relaxed all but the semiconductor's middle in r²SCAN (PAW, 480 eV). A barrier joins r²SCAN's Fermi level to the bulk's HSE06 band edges through the electrostatic potential in that middle, with spin–orbit coupling in the valence edge. It and the interface energy are means of the cell's two interfaces. The interface energy is against the bulk semiconductor and the strained contact, whose strain energy is the learned potential's, at the chemical potentials given, which are in the middle of any range that is left free, and against the pure element for any added atoms. That with no reservoir has each cell at the potentials that favour it least, of those that the two crystals allow. A relaxation has settled once its forces are under 0.12 eV/Å and the next step promises under 0.03 eV, or once they are under 0.35 eV/Å and two steps have gained under 0.03 eV.", "check_against_measurements": {"summary": "This method failed its comparison with measurements on such contacts. Against published barriers of 12 compound contacts on Si and Ge, half of them sputtered nitrides and most with one reading, it was 0.30 eV off (root mean square). The difference between two contacts was 0.36 eV off, which is worse than the 0.26 eV of predicting none, and had the right sign in only 7 of 18 pairs that differ by 0.2 eV or more. Three of the nitrides, including the worst miss, had an amorphous layer at the interface, which the calculation lacks, but it fails without them too. SiGe and interface energies are unchecked. So these values are this method's, and aren't known to be a real contact's.", "properties": {}}, "notes": ["every interface is clean and at 0 K; the search lets the outer 3 to 4 Å of each crystal mix, which for a reactive metal can take up most or all of the contact, as that may be only 11 Å thick", "the search is short and can miss the lowest arrangement, and the barriers have no image lowering or band bending", "the k-mesh is shifted to leave out the zone's centre, so states at a band's very edge aren't sampled; a negative barrier means that the Fermi level lies in the band, and its size is rough", "VASP supplied the band edges' small steps from the k-mesh to the true extrema, and the spin–orbit shift", "SiGe is an ordered crystal, which stands for the alloy with equal parts"], "caution": "Some of these results are doubtful; see the notes after them.", "electron_barrier_eV": 0.71, "hole_barrier_eV": 0.33, "hse06_band_gap_eV": 1.03, "interface_energy_J_per_m2": 0.4, "interface_energy_with_no_reservoir_J_per_m2": 0.89, "values_are": "means over the cells", "cells_without_a_result": 0, "barrier_standard_error_eV": 0.07, "barrier_standard_error_is": "from the 0.14 eV by which such a contact's cells usually scatter", "chemical_potentials_against_the_elements_eV": {"Si": 0.01, "Ge": 0.01, "Nb": -0.59, "Ir": -0.59}, "cells": [{"contact_face": "(001)", "contact_strains_percent": [2.8, -3.1], "area_angstrom2": 65.2, "formula": "Ge39Ir32Nb24Si41", "electron_barrier_eV": 0.7, "hole_barrier_eV": 0.34, "interface_energy_J_per_m2": 0.28, "k_mesh": [6, 2, 1], "largest_force_eV_per_angstrom": 0.068, "relaxation_settled": true, "thickest_mixed_layer_angstrom": 0.0, "contact_atoms": 56, "contact_atoms_over_3.6_angstrom_from_the_semiconductors": 32, "structure_from_the_learned_potential": {"lattice_angstrom": [[0.0, 5.545, 0.0], [-11.762, 0.0, 0.0], [1.945, 2.755, 38.845]], "species": ["Nb", "Nb", "Nb", "Nb", "Nb", "Nb", "Nb", "Nb", "Ir", "Ir", "Ir", "Ir", "Ir", "Ir", "Ir", "Ir", "Si", "Si", "Si", "Si", "Ge", "Ge", "Ge", "Ge", "Si", "Ge", "Ge", "Si", "Si", "Si", "Ge", "Si", "Si", "Ge", "Ge", "Si", "Si", "Si", "Ge", "Ge", "Ge", "Si", "Si", "Si", "Ge", "Ge", "Ge", "Si", "Si", "Si", "Ge", "Ge", "Ge", "Si", "Si", "Si", "Ge", "Ge", "Ge", "Si", "Si", "Si", "Ge", "Ge", "Ge", "Si", "Si", "Si", "Ge", "Ge", "Ge", "Si", "Si", "Si", "Ge", "Ge", "Ge", "Ge", "Ge", "Si", "Si", "Ge", "Si", "Si", "Si", "Ge", "Ge", "Si", "Ge", "Ge", "Ge", "Ge", "Si", "Si", "Si", "Si", "Ir", "Ir", "Ir", "Ir", "Ir", "Ir", "Ir", "Ir", "Nb", "Nb", "Nb", "Nb", "Nb", "Nb", "Nb", "Nb", "Ir", "Ir", "Ir", "Ir", "Ir", "Ir", "Ir", "Ir", "Nb", "Nb", "Nb", "Nb", "Nb", "Nb", "Nb", "Nb", "Ir", "Ir", "Ir", "Ir", "Ir", "Ir", "Ir", "Ir"], "cartesian_positions_angstrom": [[-9.793, 1.991, -15.603], [-6.835, 4.764, -15.597], [-3.912, 4.778, -15.593], [-0.991, 4.765, -15.596], [-9.795, 4.756, -15.546], [-6.85, 2.001, -15.534], [-0.976, 2.001, -15.534], [-3.913, 2.012, -15.502], [-8.323, 0.596, -13.609], [-11.258, 0.596, -13.606], [-8.336, 3.368, -13.563], [-11.247, 3.367, -13.566], [-2.425, 0.597, -13.52], [-5.395, 0.596, -13.522], [-5.402, 3.414, -13.482], [-2.418, 3.414, -13.483], [-9.791, 1.964, -12.245], [-3.911, 1.981, -12.201], [-6.847, 1.991, -12.185], [-0.973, 1.991, -12.184], [-7.143, 4.742, -11.942], [-0.678, 4.739, -11.942], [-3.912, 4.735, -11.929], [-9.792, 1.237, -9.907], [-3.913, 0.278, -9.815], [-6.008, 1.54, -9.819], [-1.817, 1.54, -9.822], [-7.763, 5.48, -9.702], [-0.062, 5.481, -9.701], [-9.797, 2.673, -7.921], [-3.915, 4.272, -7.907], [-1.976, 2.845, -7.84], [-5.857, 2.845, -7.838], [-7.865, 4.097, -7.789], [-11.728, 4.097, -7.79], [0.006, 0.004, -5.876], [-7.843, 0.004, -5.876], [-3.919, 0.007, -5.883], [-1.966, 1.395, -5.9], [-9.798, 1.381, -5.889], [-5.868, 1.395, -5.899], [-9.802, 2.772, -3.921], [-5.881, 2.772, -3.921], [-1.96, 2.772, -3.921], [0.0, 4.158, -3.921], [-7.841, 4.158, -3.921], [-3.921, 4.158, -3.921], [-7.841, 0.0, -1.96], [-3.921, 0.0, -1.96], [0.0, 0.0, -1.96], [-9.802, 1.386, -1.96], [-5.881, 1.386, -1.96], [-1.96, 1.386, -1.96], [-5.881, 2.772, 0.0], [-1.96, 2.772, 0.0], [-9.802, 2.772, 0.0], [-7.841, 4.158, 0.0], [-3.921, 4.158, 0.0], [0.0, 4.158, 0.0], [-3.921, 0.0, 1.96], [0.0, 0.0, 1.96], [-7.841, 0.0, 1.96], [-5.881, 1.386, 1.96], [-1.96, 1.386, 1.96], [-9.802, 1.386, 1.96], [-1.96, 2.772, 3.921], [-9.802, 2.772, 3.921], [-5.881, 2.772, 3.921], [-3.921, 4.158, 3.921], [0.0, 4.158, 3.921], [-7.841, 4.158, 3.921], [-0.007, 0.001, 5.877], [-7.845, 0.004, 5.884], [-3.921, 0.001, 5.877], [-1.962, 1.378, 5.887], [-9.794, 1.393, 5.898], [-5.893, 1.392, 5.898], [-0.033, 4.089, 7.786], [-3.897, 4.089, 7.787], [-9.786, 2.838, 7.84], [-5.907, 2.838, 7.839], [-7.845, 4.266, 7.908], [-1.966, 2.667, 7.919], [-3.994, 5.473, 9.698], [-11.698, 5.47, 9.699], [-5.749, 1.529, 9.82], [-9.942, 1.526, 9.819], [-7.844, 0.27, 9.818], [-1.963, 1.228, 9.902], [-4.61, 4.725, 11.935], [-7.846, 4.726, 11.93], [-11.085, 4.728, 11.938], [-4.911, 1.979, 12.182], [-10.785, 1.979, 12.181], [-7.847, 1.966, 12.194], [-1.966, 1.951, 12.239], [-6.357, 3.402, 13.476], [-9.34, 3.401, 13.474], [-9.337, 0.583, 13.518], [-6.363, 0.584, 13.52], [-3.421, 3.355, 13.562], [-0.514, 3.355, 13.563], [-3.433, 0.583, 13.603], [-0.504, 0.583, 13.605], [-7.851, 1.999, 15.5], [-10.789, 1.988, 15.532], [-4.91, 1.988, 15.531], [-1.969, 4.743, 15.544], [-7.851, 4.764, 15.589], [-4.928, 4.751, 15.592], [-10.773, 4.752, 15.593], [-1.968, 1.977, 15.601], [-0.493, 3.368, 17.487], [-9.314, 3.365, 17.479], [-6.387, 3.365, 17.478], [-3.447, 3.367, 17.486], [-0.492, 0.594, 17.485], [-9.313, 0.607, 17.477], [-6.389, 0.607, 17.476], [-3.448, 0.593, 17.484], [-10.796, 1.984, 19.423], [-7.85, 1.983, 19.431], [-4.904, 1.983, 19.422], [-1.97, 1.982, 19.422], [-10.784, 4.756, 19.418], [-7.85, 4.755, 19.418], [-4.917, 4.756, 19.418], [-1.969, 4.755, 19.409], [-0.507, 3.378, 21.364], [-9.328, 3.364, 21.36], [-6.373, 3.364, 21.359], [-3.432, 3.378, 21.364], [-0.505, 0.591, 21.362], [-9.326, 0.594, 21.355], [-6.374, 0.594, 21.355], [-3.433, 0.591, 21.362]]}, "structure_relaxed_in_r2scan": {"lattice_angstrom": [[0.0, 5.545, 0.0], [-11.762, 0.0, 0.0], [1.946, 2.754, 38.814]], "species": ["Nb", "Nb", "Nb", "Nb", "Nb", "Nb", "Nb", "Nb", "Ir", "Ir", "Ir", "Ir", "Ir", "Ir", "Ir", "Ir", "Si", "Si", "Si", "Si", "Ge", "Ge", "Ge", "Ge", "Si", "Ge", "Ge", "Si", "Si", "Si", "Ge", "Si", "Si", "Ge", "Ge", "Si", "Si", "Si", "Ge", "Ge", "Ge", "Si", "Si", "Si", "Ge", "Ge", "Ge", "Si", "Si", "Si", "Ge", "Ge", "Ge", "Si", "Si", "Si", "Ge", "Ge", "Ge", "Si", "Si", "Si", "Ge", "Ge", "Ge", "Si", "Si", "Si", "Ge", "Ge", "Ge", "Si", "Si", "Si", "Ge", "Ge", "Ge", "Ge", "Ge", "Si", "Si", "Ge", "Si", "Si", "Si", "Ge", "Ge", "Si", "Ge", "Ge", "Ge", "Ge", "Si", "Si", "Si", "Si", "Ir", "Ir", "Ir", "Ir", "Ir", "Ir", "Ir", "Ir", "Nb", "Nb", "Nb", "Nb", "Nb", "Nb", "Nb", "Nb", "Ir", "Ir", "Ir", "Ir", "Ir", "Ir", "Ir", "Ir", "Nb", "Nb", "Nb", "Nb", "Nb", "Nb", "Nb", "Nb", "Ir", "Ir", "Ir", "Ir", "Ir", "Ir", "Ir", "Ir"], "cartesian_positions_angstrom": [[-9.792, 1.995, -15.553], [-6.849, 4.776, -15.608], [-3.911, 4.786, -15.598], [-0.974, 4.776, -15.609], [-9.792, 4.757, -15.512], [-6.861, 2.013, -15.501], [-0.961, 2.013, -15.501], [-3.911, 2.023, -15.472], [-8.301, 0.603, -13.57], [-11.284, 0.603, -13.569], [-8.324, 3.366, -13.54], [-11.26, 3.366, -13.54], [-2.414, 0.605, -13.543], [-5.408, 0.605, -13.543], [-5.429, 3.477, -13.424], [-2.393, 3.477, -13.426], [-9.792, 1.966, -12.256], [-3.911, 2.016, -12.312], [-6.824, 1.991, -12.174], [-0.999, 1.992, -12.174], [-7.227, 4.721, -11.882], [-0.598, 4.72, -11.883], [-3.911, 4.797, -11.928], [-9.795, 1.268, -9.91], [-3.914, 0.267, -9.773], [-6.009, 1.542, -9.827], [-1.82, 1.543, -9.828], [-7.762, 5.49, -9.658], [-0.067, 5.49, -9.659], [-9.798, 2.674, -7.902], [-3.916, 4.255, -7.882], [-1.97, 2.838, -7.835], [-5.862, 2.838, -7.835], [-7.868, 4.09, -7.77], [-11.727, 4.091, -7.77], [0.008, 0.004, -5.869], [-7.845, 0.003, -5.869], [-3.918, 0.006, -5.875], [-1.968, 1.394, -5.899], [-9.799, 1.378, -5.882], [-5.868, 1.394, -5.899], [-9.802, 2.772, -3.921], [-5.881, 2.772, -3.921], [-1.96, 2.772, -3.921], [0.0, 4.158, -3.921], [-7.841, 4.158, -3.921], [-3.921, 4.158, -3.921], [-7.841, 0.0, -1.96], [-3.921, 0.0, -1.96], [0.0, 0.0, -1.96], [-9.802, 1.386, -1.96], [-5.881, 1.386, -1.96], [-1.96, 1.386, -1.96], [-5.881, 2.772, 0.0], [-1.96, 2.772, 0.0], [-9.802, 2.772, 0.0], [-7.841, 4.158, 0.0], [-3.921, 4.158, 0.0], [0.0, 4.158, 0.0], [-3.921, 0.0, 1.96], [0.0, 0.0, 1.96], [-7.841, 0.0, 1.96], [-5.881, 1.386, 1.96], [-1.96, 1.386, 1.96], [-9.802, 1.386, 1.96], [-1.96, 2.772, 3.921], [-9.802, 2.772, 3.921], [-5.881, 2.772, 3.921], [-3.921, 4.158, 3.921], [0.0, 4.158, 3.921], [-7.841, 4.158, 3.921], [-0.008, 0.001, 5.871], [-7.843, 0.004, 5.876], [-3.916, 0.001, 5.87], [-1.962, 1.376, 5.882], [-9.793, 1.392, 5.9], [-5.893, 1.392, 5.9], [-0.034, 4.085, 7.77], [-3.893, 4.085, 7.77], [-9.79, 2.833, 7.838], [-5.898, 2.833, 7.839], [-7.844, 4.251, 7.884], [-1.963, 2.668, 7.904], [-3.997, 5.48, 9.661], [-11.693, 5.48, 9.662], [-5.749, 1.533, 9.83], [-9.94, 1.533, 9.83], [-7.845, 0.259, 9.779], [-1.964, 1.259, 9.912], [-4.53, 4.706, 11.885], [-7.846, 4.784, 11.932], [-11.161, 4.707, 11.886], [-4.934, 1.976, 12.179], [-10.758, 1.978, 12.178], [-7.847, 2.001, 12.319], [-1.965, 1.952, 12.26], [-6.328, 3.463, 13.428], [-9.364, 3.463, 13.43], [-9.345, 0.59, 13.548], [-6.349, 0.59, 13.549], [-3.433, 3.351, 13.544], [-0.498, 3.351, 13.544], [-3.457, 0.588, 13.573], [-0.474, 0.588, 13.573], [-7.847, 2.007, 15.477], [-10.797, 1.997, 15.506], [-4.895, 1.997, 15.506], [-1.966, 4.742, 15.516], [-7.847, 4.77, 15.603], [-4.909, 4.76, 15.613], [-10.785, 4.76, 15.613], [-1.965, 1.98, 15.558], [-0.497, 3.366, 17.493], [-9.314, 3.365, 17.468], [-6.38, 3.365, 17.467], [-3.435, 3.366, 17.493], [-0.494, 0.609, 17.488], [-9.314, 0.621, 17.47], [-6.38, 0.621, 17.47], [-3.438, 0.609, 17.488], [-10.797, 1.992, 19.427], [-7.847, 1.991, 19.419], [-4.896, 1.992, 19.427], [-1.966, 1.989, 19.45], [-10.777, 4.765, 19.392], [-7.847, 4.761, 19.37], [-4.917, 4.765, 19.392], [-1.966, 4.764, 19.4], [-0.499, 3.392, 21.35], [-9.318, 3.38, 21.331], [-6.375, 3.38, 21.331], [-3.433, 3.392, 21.35], [-0.498, 0.591, 21.352], [-9.316, 0.593, 21.326], [-6.378, 0.593, 21.326], [-3.433, 0.592, 21.352]]}}, {"contact_face": "(100)", "contact_strains_percent": [3.4, -5.1], "area_angstrom2": 87.0, "formula": "Ge56Ir40Nb32Si57", "electron_barrier_eV": 0.77, "hole_barrier_eV": 0.27, "interface_energy_J_per_m2": 0.28, "k_mesh": [4, 2, 1], "largest_force_eV_per_angstrom": 0.117, "relaxation_settled": true, "thickest_mixed_layer_angstrom": 0.0, "contact_atoms": 72, "contact_atoms_over_3.6_angstrom_from_the_semiconductors": 41, "structure_from_the_learned_potential": {"lattice_angstrom": [[-7.841, 0.0, 0.0], [-3.921, -11.089, 0.0], [1.907, 4.281, 40.465]], "species": ["Ir", "Ir", "Ir", "Ir", "Ir", "Ir", "Ir", "Ir", "Nb", "Nb", "Nb", "Nb", "Nb", "Nb", "Nb", "Nb", "Ir", "Ir", "Ir", "Ir", "Ir", "Ir", "Ir", "Ir", "Si", "Si", "Si", "Si", "Ge", "Ge", "Ge", "Si", "Ge", "Si", "Ge", "Ge", "Ge", "Si", "Si", "Ge", "Si", "Ge", "Si", "Si", "Si", "Ge", "Si", "Ge", "Ge", "Si", "Ge", "Si", "Ge", "Si", "Ge", "Ge", "Si", "Si", "Si", "Si", "Si", "Ge", "Ge", "Ge", "Ge", "Si", "Si", "Si", "Si", "Ge", "Ge", "Ge", "Ge", "Si", "Si", "Si", "Si", "Ge", "Ge", "Ge", "Ge", "Si", "Si", "Si", "Si", "Ge", "Ge", "Ge", "Ge", "Si", "Si", "Si", "Si", "Ge", "Ge", "Ge", "Ge", "Si", "Si", "Si", "Si", "Ge", "Ge", "Ge", "Ge", "Si", "Si", "Si", "Si", "Ge", "Ge", "Ge", "Ge", "Ge", "Ge", "Ge", "Si", "Ge", "Si", "Si", "Si", "Si", "Si", "Ge", "Si", "Ge", "Ge", "Si", "Ge", "Ge", "Ge", "Ge", "Ge", "Si", "Si", "Si", "Si", "Ir", "Ir", "Ir", "Ir", "Ir", "Ir", "Ir", "Ir", "Nb", "Nb", "Nb", "Nb", "Nb", "Nb", "Nb", "Nb", "Ir", "Ir", "Ir", "Ir", "Ir", "Ir", "Ir", "Ir", "Nb", "Nb", "Nb", "Nb", "Nb", "Nb", "Nb", "Nb", "Ir", "Ir", "Ir", "Ir", "Ir", "Ir", "Ir", "Ir", "Nb", "Nb", "Nb", "Nb", "Nb", "Nb", "Nb", "Nb"], "cartesian_positions_angstrom": [[-5.417, -4.255, -18.319], [-4.421, -7.026, -18.31], [-6.332, -1.477, -18.293], [-11.229, -9.775, -18.288], [-2.386, -3.039, -18.313], [-9.286, -5.831, -18.306], [-8.308, -8.614, -18.304], [-3.361, -0.29, -18.286], [-6.912, -6.456, -17.185], [-0.894, -0.86, -17.158], [-5.84, -9.213, -17.164], [-7.835, -3.641, -17.135], [-3.466, -5.005, -16.562], [-9.231, -10.574, -16.485], [-10.291, -7.803, -16.442], [-4.302, -2.255, -16.452], [-5.937, -4.566, -15.503], [-5.003, -7.257, -15.459], [-6.744, -1.693, -15.427], [-1.828, -2.751, -15.458], [-3.918, -10.031, -15.422], [-7.742, -8.358, -15.46], [-8.887, -5.609, -15.426], [-2.74, -0.016, -15.389], [-6.975, -6.418, -14.186], [-3.226, -6.167, -14.148], [-0.776, -0.875, -14.122], [-4.736, -0.66, -14.1], [-3.842, -3.751, -14.052], [-9.677, -9.391, -14.026], [-5.813, -9.188, -13.971], [-6.489, -3.272, -13.652], [-8.804, -4.022, -13.502], [-9.574, -8.342, -11.839], [-7.576, -6.943, -11.836], [-3.675, -6.96, -11.842], [-4.093, -1.375, -11.806], [-2.147, -2.858, -11.712], [-5.658, -8.344, -11.712], [-8.147, -1.302, -11.694], [-6.101, -2.599, -11.514], [-9.768, -9.705, -9.855], [-3.893, -5.572, -9.87], [-7.827, -5.572, -9.861], [-3.9, 0.016, -9.858], [-5.885, -4.2, -9.77], [-3.945, -11.032, -9.784], [-1.966, -4.189, -9.756], [-5.87, -9.676, -9.75], [-9.809, -8.328, -7.874], [-3.898, -1.384, -7.88], [-5.855, -2.788, -7.83], [-3.927, -6.936, -7.877], [-1.94, -2.775, -7.83], [-7.863, -6.924, -7.864], [-7.812, -1.391, -7.854], [-5.902, -8.292, -7.813], [-7.844, -5.544, -5.891], [-3.914, -5.554, -5.898], [-3.92, -0.007, -5.899], [0.006, -0.004, -5.889], [-9.798, -9.701, -5.894], [-5.879, -9.708, -5.877], [-5.872, -4.166, -5.871], [-1.958, -4.157, -5.873], [-5.881, -2.772, -3.921], [-1.96, -2.772, -3.921], [-5.881, -8.317, -3.921], [-9.802, -8.317, -3.921], [-7.841, -6.931, -3.921], [-3.921, -6.931, -3.921], [-3.921, -1.386, -3.921], [-7.841, -1.386, -3.921], [-3.921, 0.0, -1.96], [0.0, 0.0, -1.96], [-3.921, -5.545, -1.96], [-7.841, -5.545, -1.96], [-5.881, -4.158, -1.96], [-1.96, -4.158, -1.96], [-5.881, -9.703, -1.96], [-9.802, -9.703, -1.96], [-5.881, -8.317, 0.0], [-9.802, -8.317, 0.0], [-1.96, -2.772, 0.0], [-5.881, -2.772, 0.0], [-3.921, -1.386, 0.0], [-7.841, -1.386, 0.0], [-3.921, -6.931, 0.0], [-7.841, -6.931, 0.0], [-3.921, -5.545, 1.96], [-7.841, -5.545, 1.96], [0.0, 0.0, 1.96], [-3.921, 0.0, 1.96], [-5.881, -9.703, 1.96], [-9.802, -9.703, 1.96], [-1.96, -4.158, 1.96], [-5.881, -4.158, 1.96], [-1.96, -2.772, 3.921], [-5.881, -2.772, 3.921], [-9.802, -8.317, 3.921], [-5.881, -8.317, 3.921], [-3.921, -6.931, 3.921], [-7.841, -6.931, 3.921], [-7.841, -1.386, 3.921], [-3.921, -1.386, 3.921], [0.036, -0.006, 5.88], [-3.891, -0.006, 5.899], [-7.885, -5.524, 5.861], [-3.959, -5.546, 5.891], [-2.008, -4.15, 5.891], [-5.913, -4.15, 5.903], [-9.769, -9.704, 5.893], [-5.843, -9.715, 5.876], [-7.834, -6.956, 7.772], [-7.872, -1.403, 7.835], [-3.893, -6.927, 7.859], [-5.906, -8.296, 7.809], [-3.951, -1.384, 7.88], [-1.949, -2.772, 7.866], [-5.858, -2.769, 7.883], [-9.836, -8.329, 7.867], [-7.44, -5.557, 9.655], [-0.462, 0.018, 9.714], [-6.302, -9.655, 9.717], [-3.512, -5.531, 9.795], [-9.352, -4.145, 9.783], [-5.458, -4.15, 9.816], [-4.343, -0.018, 9.832], [-10.205, -9.722, 9.798], [-1.314, -0.731, 11.877], [-7.441, -6.357, 11.91], [-5.196, -0.947, 11.972], [-3.436, -6.475, 12.002], [-8.508, -3.571, 12.049], [-4.664, -3.384, 12.076], [-6.321, -9.036, 12.065], [-10.335, -8.891, 12.081], [-2.458, -2.655, 13.33], [-8.277, -8.246, 13.337], [-7.202, -10.97, 13.328], [-6.55, -4.381, 13.347], [-7.422, -1.654, 13.353], [-5.517, -7.148, 13.359], [-9.302, -5.459, 13.396], [-4.443, -9.892, 13.38], [-9.771, -10.488, 14.337], [-3.984, -4.887, 14.344], [-2.976, -7.671, 14.425], [-4.936, -2.142, 14.438], [-1.471, -0.754, 15.057], [-8.396, -3.526, 15.068], [-7.399, -6.303, 15.088], [-6.381, -9.077, 15.087], [-8.835, -8.496, 16.204], [-3.922, -0.163, 16.203], [-2.96, -2.936, 16.209], [-9.836, -5.71, 16.227], [-5.937, -4.131, 16.213], [-4.944, -6.884, 16.212], [-6.902, -1.351, 16.208], [-3.935, -9.666, 16.216], [-3.959, -4.911, 17.87], [-8.355, -3.528, 17.692], [-4.932, -2.149, 17.865], [-6.379, -9.073, 17.702], [-2.963, -7.692, 17.87], [-7.381, -6.311, 17.702], [-1.492, -0.753, 17.689], [-9.82, -10.475, 17.86], [-6.159, -4.228, 19.197], [-2.72, -2.836, 19.177], [-7.137, -1.448, 19.195], [-8.598, -8.389, 19.187], [-5.161, -6.994, 19.2], [-9.581, -5.605, 19.193], [-3.701, -0.06, 19.18], [-4.175, -9.768, 19.196], [-3.943, -4.914, 20.684], [-8.369, -3.528, 20.509], [-4.93, -2.148, 20.666], [-6.387, -9.082, 20.512], [-2.945, -7.68, 20.689], [-7.371, -6.32, 20.511], [-1.513, -0.751, 20.505], [-9.825, -10.461, 20.699]]}, "structure_relaxed_in_r2scan": {"lattice_angstrom": [[-7.841, 0.0, 0.0], [-3.921, -11.089, 0.0], [1.943, 4.282, 40.443]], "species": ["Ir", "Ir", "Ir", "Ir", "Ir", "Ir", "Ir", "Ir", "Nb", "Nb", "Nb", "Nb", "Nb", "Nb", "Nb", "Nb", "Ir", "Ir", "Ir", "Ir", "Ir", "Ir", "Ir", "Ir", "Si", "Si", "Si", "Si", "Ge", "Ge", "Ge", "Si", "Ge", "Si", "Ge", "Ge", "Ge", "Si", "Si", "Ge", "Si", "Ge", "Si", "Si", "Si", "Ge", "Si", "Ge", "Ge", "Si", "Ge", "Si", "Ge", "Si", "Ge", "Ge", "Si", "Si", "Si", "Si", "Si", "Ge", "Ge", "Ge", "Ge", "Si", "Si", "Si", "Si", "Ge", "Ge", "Ge", "Ge", "Si", "Si", "Si", "Si", "Ge", "Ge", "Ge", "Ge", "Si", "Si", "Si", "Si", "Ge", "Ge", "Ge", "Ge", "Si", "Si", "Si", "Si", "Ge", "Ge", "Ge", "Ge", "Si", "Si", "Si", "Si", "Ge", "Ge", "Ge", "Ge", "Si", "Si", "Si", "Si", "Ge", "Ge", "Ge", "Ge", "Ge", "Ge", "Ge", "Si", "Ge", "Si", "Si", "Si", "Si", "Si", "Ge", "Si", "Ge", "Ge", "Si", "Ge", "Ge", "Ge", "Ge", "Ge", "Si", "Si", "Si", "Si", "Ir", "Ir", "Ir", "Ir", "Ir", "Ir", "Ir", "Ir", "Nb", "Nb", "Nb", "Nb", "Nb", "Nb", "Nb", "Nb", "Ir", "Ir", "Ir", "Ir", "Ir", "Ir", "Ir", "Ir", "Nb", "Nb", "Nb", "Nb", "Nb", "Nb", "Nb", "Nb", "Ir", "Ir", "Ir", "Ir", "Ir", "Ir", "Ir", "Ir", "Nb", "Nb", "Nb", "Nb", "Nb", "Nb", "Nb", "Nb"], "cartesian_positions_angstrom": [[-5.433, -4.233, -18.324], [-4.394, -7.006, -18.34], [-6.418, -1.537, -18.282], [-11.277, -9.829, -18.292], [-2.418, -3.004, -18.316], [-9.343, -5.864, -18.343], [-8.35, -8.655, -18.308], [-3.361, -0.261, -18.291], [-6.931, -6.458, -17.207], [-0.913, -0.894, -17.03], [-5.854, -9.223, -17.135], [-7.883, -3.661, -17.121], [-3.512, -4.983, -16.574], [-9.253, -10.631, -16.461], [-10.3, -7.886, -16.434], [-4.34, -2.18, -16.454], [-6.008, -4.558, -15.48], [-5.023, -7.246, -15.44], [-6.791, -1.756, -15.353], [-1.866, -2.805, -15.416], [-3.936, -10.017, -15.403], [-7.774, -8.368, -15.449], [-8.942, -5.647, -15.429], [-2.753, -0.021, -15.319], [-7.004, -6.42, -14.194], [-3.256, -6.146, -14.175], [-0.797, -0.855, -14.08], [-4.742, -0.718, -14.076], [-3.945, -3.756, -14.13], [-9.672, -9.455, -14.006], [-5.84, -9.179, -13.95], [-6.647, -3.368, -13.584], [-8.928, -4.086, -13.448], [-9.579, -8.338, -11.845], [-7.582, -6.929, -11.852], [-3.688, -6.937, -11.856], [-4.099, -1.395, -11.796], [-2.141, -2.857, -11.642], [-5.664, -8.343, -11.712], [-8.155, -1.288, -11.698], [-6.106, -2.613, -11.504], [-9.781, -9.697, -9.858], [-3.906, -5.567, -9.855], [-7.832, -5.578, -9.849], [-3.906, 0.022, -9.849], [-5.902, -4.197, -9.754], [-3.953, -11.034, -9.767], [-1.971, -4.207, -9.712], [-5.874, -9.673, -9.75], [-9.818, -8.33, -7.871], [-3.903, -1.391, -7.88], [-5.86, -2.792, -7.819], [-3.942, -6.944, -7.873], [-1.942, -2.776, -7.807], [-7.87, -6.932, -7.859], [-7.815, -1.396, -7.849], [-5.912, -8.301, -7.81], [-7.849, -5.547, -5.891], [-3.919, -5.555, -5.898], [-3.924, -0.009, -5.9], [0.004, -0.005, -5.888], [-9.803, -9.703, -5.892], [-5.885, -9.712, -5.874], [-5.878, -4.169, -5.865], [-1.962, -4.162, -5.861], [-5.881, -2.772, -3.921], [-1.96, -2.772, -3.921], [-5.881, -8.317, -3.921], [-9.802, -8.317, -3.921], [-7.841, -6.931, -3.921], [-3.921, -6.931, -3.921], [-3.921, -1.386, -3.921], [-7.841, -1.386, -3.921], [-3.921, 0.0, -1.96], [0.0, 0.0, -1.96], [-3.921, -5.545, -1.96], [-7.841, -5.545, -1.96], [-5.881, -4.158, -1.96], [-1.96, -4.158, -1.96], [-5.881, -9.703, -1.96], [-9.802, -9.703, -1.96], [-5.881, -8.317, 0.0], [-9.802, -8.317, 0.0], [-1.96, -2.772, 0.0], [-5.881, -2.772, 0.0], [-3.921, -1.386, 0.0], [-7.841, -1.386, 0.0], [-3.921, -6.931, 0.0], [-7.841, -6.931, 0.0], [-3.921, -5.545, 1.96], [-7.841, -5.545, 1.96], [0.0, 0.0, 1.96], [-3.921, 0.0, 1.96], [-5.881, -9.703, 1.96], [-9.802, -9.703, 1.96], [-1.96, -4.158, 1.96], [-5.881, -4.158, 1.96], [-1.96, -2.772, 3.921], [-5.881, -2.772, 3.921], [-9.802, -8.317, 3.921], [-5.881, -8.317, 3.921], [-3.921, -6.931, 3.921], [-7.841, -6.931, 3.921], [-7.841, -1.386, 3.921], [-3.921, -1.386, 3.921], [0.042, -0.009, 5.874], [-3.884, -0.009, 5.902], [-7.887, -5.515, 5.849], [-3.954, -5.533, 5.88], [-2.006, -4.141, 5.887], [-5.914, -4.143, 5.909], [-9.766, -9.712, 5.884], [-5.837, -9.72, 5.867], [-7.836, -6.954, 7.742], [-7.862, -1.386, 7.836], [-3.894, -6.924, 7.833], [-5.902, -8.286, 7.774], [-3.929, -1.381, 7.894], [-1.933, -2.77, 7.859], [-5.852, -2.757, 7.893], [-9.831, -8.324, 7.84], [-7.464, -5.6, 9.647], [-0.45, 0.049, 9.703], [-6.284, -9.592, 9.715], [-3.521, -5.546, 9.773], [-9.358, -4.147, 9.782], [-5.484, -4.172, 9.827], [-4.309, 0.008, 9.839], [-10.187, -9.691, 9.794], [-1.296, -0.726, 11.832], [-7.479, -6.4, 11.878], [-5.179, -0.974, 11.954], [-3.447, -6.482, 11.981], [-8.519, -3.568, 12.012], [-4.66, -3.38, 12.057], [-6.293, -9.004, 12.032], [-10.32, -8.888, 12.061], [-2.458, -2.696, 13.307], [-8.276, -8.268, 13.322], [-7.169, -10.957, 13.231], [-6.576, -4.391, 13.243], [-7.429, -1.626, 13.323], [-5.53, -7.139, 13.337], [-9.302, -5.475, 13.374], [-4.43, -9.88, 13.357], [-9.758, -10.502, 14.293], [-3.989, -4.878, 14.305], [-2.978, -7.673, 14.361], [-4.945, -2.156, 14.418], [-1.481, -0.754, 14.994], [-8.385, -3.531, 15.009], [-7.406, -6.317, 15.078], [-6.368, -9.074, 15.083], [-8.842, -8.537, 16.192], [-3.897, -0.155, 16.161], [-2.899, -2.87, 16.174], [-9.835, -5.678, 16.213], [-5.969, -4.147, 16.17], [-4.939, -6.846, 16.198], [-6.962, -1.426, 16.181], [-3.932, -9.693, 16.205], [-3.977, -4.713, 17.804], [-8.361, -3.68, 17.613], [-4.93, -2.157, 17.863], [-6.39, -8.994, 17.721], [-2.968, -7.677, 17.685], [-7.385, -6.408, 17.716], [-1.486, -0.599, 17.612], [-9.803, -10.671, 17.791], [-6.18, -4.27, 19.166], [-2.58, -2.728, 19.142], [-7.279, -1.567, 19.149], [-8.773, -8.491, 19.175], [-5.011, -6.904, 19.176], [-9.727, -5.705, 19.178], [-3.689, -0.037, 19.154], [-4.018, -9.658, 19.175], [-3.954, -4.74, 20.708], [-8.359, -3.67, 20.512], [-4.93, -2.157, 20.607], [-6.386, -8.993, 20.427], [-2.952, -7.67, 20.841], [-7.375, -6.434, 20.438], [-1.506, -0.603, 20.497], [-9.824, -10.655, 20.711]]}}, {"contact_face": "(100)", "contact_strains_percent": [1.3, -3.1], "area_angstrom2": 43.5, "formula": "Ge24Ir21Nb16Si27", "electron_barrier_eV": 0.74, "hole_barrier_eV": 0.29, "interface_energy_J_per_m2": 0.47, "rough_electron_barriers_at_the_semiconductors_upper_and_lower_faces_from_the_field_in_its_middle_eV": [0.91, 0.57], "k_mesh": [4, 4, 1], "largest_force_eV_per_angstrom": 0.103, "relaxation_settled": true, "thickest_mixed_layer_angstrom": 1.2, "contact_atoms": 37, "contact_atoms_over_3.6_angstrom_from_the_semiconductors": 20, "structure_from_the_learned_potential": {"lattice_angstrom": [[3.921, 5.545, 0.0], [-3.921, 5.545, 0.0], [-1.674, 2.882, 37.469]], "species": ["Ir", "Ir", "Ir", "Ir", "Nb", "Nb", "Nb", "Nb", "Ir", "Ir", "Ir", "Ir", "Si", "Si", "Si", "Si", "Ge", "Ge", "Ge", "Ge", "Si", "Si", "Si", "Si", "Ge", "Ge", "Si", "Si", "Ge", "Ge", "Si", "Si", "Ge", "Ge", "Si", "Si", "Ge", "Ge", "Si", "Si", "Ge", "Ge", "Si", "Si", "Ge", "Ge", "Si", "Si", "Ge", "Ge", "Si", "Si", "Ge", "Ge", "Ge", "Ge", "Si", "Si", "Si", "Si", "Ir", "Ge", "Si", "Ge", "Ir", "Ir", "Ir", "Ir", "Nb", "Nb", "Nb", "Nb", "Ir", "Ir", "Ir", "Ir", "Nb", "Nb", "Nb", "Nb", "Ir", "Ir", "Ir", "Ir", "Nb", "Nb", "Nb", "Nb"], "cartesian_positions_angstrom": [[-2.241, 4.194, -16.93], [1.681, 4.195, -16.93], [1.665, 7.01, -16.934], [-2.248, 7.01, -16.934], [3.622, 5.616, -15.662], [-0.298, 5.614, -15.643], [-0.26, 8.406, -15.371], [-0.258, 2.866, -15.383], [-2.157, 6.985, -14.021], [1.769, 6.985, -14.022], [-2.361, 4.201, -14.004], [1.563, 4.201, -14.003], [-0.19, 0.444, -13.145], [-0.188, 6.006, -13.134], [1.985, 8.217, -12.022], [-1.936, 8.215, -12.02], [0.002, 9.634, -11.684], [0.002, 4.093, -11.688], [-1.953, 6.957, -9.874], [1.968, 6.958, -9.875], [0.016, 5.559, -9.796], [0.015, 11.104, -9.795], [1.966, 8.315, -7.883], [-1.956, 8.315, -7.882], [0.007, 9.709, -7.836], [0.007, 4.165, -7.837], [-3.919, 5.547, -5.878], [0.002, 5.547, -5.878], [-1.957, 6.936, -5.898], [1.964, 6.936, -5.898], [-1.96, 8.317, -3.921], [-1.96, 2.772, -3.921], [0.0, 9.703, -3.921], [0.0, 4.158, -3.921], [0.0, 0.0, -1.96], [0.0, 5.545, -1.96], [-1.96, 6.931, -1.96], [1.96, 6.931, -1.96], [-1.96, 8.317, 0.0], [-1.96, 2.772, 0.0], [0.0, 9.703, 0.0], [0.0, 4.158, 0.0], [-3.921, 5.545, 1.96], [0.0, 5.545, 1.96], [-1.96, 6.931, 1.96], [1.96, 6.931, 1.96], [1.96, 2.772, 3.921], [-1.96, 2.772, 3.921], [0.0, 9.703, 3.921], [0.0, 4.158, 3.921], [-3.893, 5.554, 5.875], [-0.035, 5.554, 5.875], [-1.963, 6.993, 5.944], [1.958, 6.891, 5.859], [0.129, 9.703, 7.799], [-0.133, 4.157, 7.8], [1.958, 2.939, 7.925], [1.957, 8.084, 7.937], [-3.777, 5.558, 9.829], [-0.152, 5.559, 9.831], [1.957, 6.587, 9.785], [-1.964, 7.353, 10.108], [1.958, 4.318, 10.688], [-1.962, 3.157, 10.755], [0.022, 1.513, 11.857], [-0.03, 7.058, 11.856], [-0.137, 4.286, 11.882], [0.131, 9.83, 11.881], [1.959, 5.692, 13.132], [1.959, 2.978, 13.133], [-1.962, 5.736, 13.26], [-1.963, 2.856, 13.45], [-0.04, 7.083, 14.697], [0.037, 1.538, 14.697], [-0.055, 9.868, 14.711], [0.053, 4.323, 14.71], [1.96, 2.921, 16.163], [1.961, 5.75, 16.133], [-1.959, 2.946, 16.236], [-1.959, 5.669, 16.185], [-0.012, 7.08, 17.621], [-0.036, 9.878, 17.622], [0.011, 1.535, 17.622], [0.037, 4.334, 17.623], [1.965, 2.928, 19.044], [1.96, 5.723, 19.095], [-1.956, 2.944, 19.008], [-1.96, 5.699, 19.086]]}, "structure_relaxed_in_r2scan": {"lattice_angstrom": [[3.921, 5.545, 0.0], [-3.921, 5.545, 0.0], [-1.712, 2.918, 37.397]], "species": ["Ir", "Ir", "Ir", "Ir", "Nb", "Nb", "Nb", "Nb", "Ir", "Ir", "Ir", "Ir", "Si", "Si", "Si", "Si", "Ge", "Ge", "Ge", "Ge", "Si", "Si", "Si", "Si", "Ge", "Ge", "Si", "Si", "Ge", "Ge", "Si", "Si", "Ge", "Ge", "Si", "Si", "Ge", "Ge", "Si", "Si", "Ge", "Ge", "Si", "Si", "Ge", "Ge", "Si", "Si", "Ge", "Ge", "Si", "Si", "Ge", "Ge", "Ge", "Ge", "Si", "Si", "Si", "Si", "Ir", "Ge", "Si", "Ge", "Ir", "Ir", "Ir", "Ir", "Nb", "Nb", "Nb", "Nb", "Ir", "Ir", "Ir", "Ir", "Nb", "Nb", "Nb", "Nb", "Ir", "Ir", "Ir", "Ir", "Nb", "Nb", "Nb", "Nb"], "cartesian_positions_angstrom": [[-2.19, 4.11, -16.875], [1.746, 4.11, -16.873], [1.665, 6.926, -16.882], [-2.18, 6.928, -16.886], [3.658, 5.563, -15.629], [-0.264, 5.501, -15.57], [-0.212, 8.351, -15.324], [-0.22, 2.802, -15.338], [-2.081, 6.946, -13.936], [1.848, 6.95, -13.937], [-2.418, 4.156, -13.925], [1.559, 4.153, -13.921], [-0.105, 0.432, -13.102], [-0.101, 5.987, -13.097], [1.955, 8.172, -11.949], [-1.977, 8.159, -11.945], [-0.036, 9.584, -11.648], [-0.023, 4.051, -11.647], [-1.97, 6.954, -9.827], [1.952, 6.962, -9.83], [0.0, 5.567, -9.764], [-0.005, 11.11, -9.768], [1.952, 8.326, -7.855], [-1.97, 8.322, -7.854], [-0.01, 9.711, -7.824], [-0.008, 4.167, -7.822], [-3.926, 5.55, -5.873], [-0.004, 5.551, -5.872], [-1.965, 6.941, -5.888], [1.956, 6.943, -5.889], [-1.96, 8.317, -3.921], [-1.96, 2.772, -3.921], [0.0, 9.703, -3.921], [0.0, 4.158, -3.921], [0.0, 0.0, -1.96], [0.0, 5.545, -1.96], [-1.96, 6.931, -1.96], [1.96, 6.931, -1.96], [-1.96, 8.317, 0.0], [-1.96, 2.772, 0.0], [0.0, 9.703, 0.0], [0.0, 4.158, 0.0], [-3.921, 5.545, 1.96], [0.0, 5.545, 1.96], [-1.96, 6.931, 1.96], [1.96, 6.931, 1.96], [1.96, 2.772, 3.921], [-1.96, 2.772, 3.921], [0.0, 9.703, 3.921], [0.0, 4.158, 3.921], [-3.899, 5.562, 5.855], [-0.023, 5.56, 5.856], [-1.961, 6.986, 5.94], [1.959, 6.894, 5.834], [0.098, 9.725, 7.799], [-0.1, 4.178, 7.799], [1.96, 2.894, 7.939], [1.958, 8.153, 7.869], [-3.767, 5.505, 9.865], [-0.155, 5.5, 9.864], [1.958, 6.536, 9.604], [-1.96, 7.307, 10.17], [1.959, 4.34, 10.747], [-1.959, 3.013, 10.762], [-0.122, 1.426, 11.872], [0.119, 6.97, 11.872], [-0.18, 4.233, 11.886], [0.179, 9.778, 11.884], [1.96, 5.474, 13.314], [1.96, 2.839, 13.082], [-1.963, 5.725, 13.266], [-1.963, 2.763, 13.534], [-0.061, 6.989, 14.727], [0.057, 1.445, 14.726], [-0.003, 9.782, 14.737], [0.003, 4.237, 14.736], [1.961, 2.854, 16.149], [1.962, 5.68, 16.159], [-1.956, 2.839, 16.309], [-1.962, 5.569, 16.223], [-0.046, 7.008, 17.635], [-0.06, 9.816, 17.63], [0.044, 1.462, 17.635], [0.065, 4.267, 17.631], [1.971, 2.867, 19.091], [1.961, 5.755, 19.067], [-1.956, 2.922, 19.005], [-1.967, 5.609, 19.106]]}}, {"contact_face": "(100)", "contact_strains_percent": [1.3, -3.1], "area_angstrom2": 65.2, "formula": "Ge35Ir30Nb25Si39", "electron_barrier_eV": 0.63, "hole_barrier_eV": 0.41, "interface_energy_J_per_m2": 0.57, "rough_electron_barriers_at_the_semiconductors_upper_and_lower_faces_from_the_field_in_its_middle_eV": [0.48, 0.78], "depth_of_the_deepest_atom_whose_bonding_differs_from_the_bulks_angstrom": 5.8, "k_mesh": [4, 4, 1], "largest_force_eV_per_angstrom": 0.094, "relaxation_settled": true, "thickest_mixed_layer_angstrom": 3.2, "contact_atoms": 55, "contact_atoms_over_3.6_angstrom_from_the_semiconductors": 26, "structure_from_the_learned_potential": {"lattice_angstrom": [[3.921, 5.545, 0.0], [-7.841, 5.545, 0.0], [1.99, -0.386, 36.307]], "species": ["Ir", "Ir", "Ir", "Ir", "Ir", "Ir", "Nb", "Nb", "Nb", "Nb", "Nb", "Nb", "Si", "Ge", "Ir", "Ir", "Ir", "Ir", "Ir", "Si", "Si", "Ge", "Ir", "Ge", "Si", "Si", "Ge", "Ge", "Si", "Ge", "Si", "Si", "Si", "Ge", "Ge", "Si", "Si", "Si", "Ge", "Ge", "Ge", "Si", "Si", "Si", "Ge", "Ge", "Ge", "Si", "Si", "Si", "Ge", "Ge", "Ge", "Si", "Si", "Si", "Ge", "Ge", "Ge", "Si", "Si", "Si", "Ge", "Ge", "Ge", "Si", "Si", "Si", "Ge", "Ge", "Ge", "Si", "Si", "Si", "Ge", "Ge", "Ge", "Ge", "Ge", "Ge", "Si", "Si", "Ge", "Si", "Ge", "Ir", "Nb", "Ge", "Ir", "Si", "Si", "Si", "Si", "Si", "Ir", "Ir", "Ir", "Ir", "Si", "Nb", "Nb", "Nb", "Nb", "Nb", "Nb", "Ir", "Ir", "Ir", "Ir", "Ir", "Ir", "Nb", "Nb", "Nb", "Nb", "Nb", "Nb", "Ir", "Ir", "Ir", "Ir", "Ir", "Ir", "Nb", "Nb", "Nb", "Nb", "Nb", "Nb"], "cartesian_positions_angstrom": [[-3.717, 8.974, -15.549], [-1.103, 1.569, -15.578], [-2.434, 5.364, -15.563], [0.205, 6.208, -15.548], [-5.03, 4.436, -15.517], [1.5, 2.488, -15.49], [-3.117, 2.957, -14.327], [-0.412, 3.932, -14.134], [-6.943, 5.697, -14.122], [-4.396, 6.816, -14.03], [-1.842, 7.708, -14.012], [2.222, 4.718, -14.031], [-1.104, 1.552, -13.033], [-2.398, 5.347, -12.886], [0.267, 6.288, -12.766], [-4.893, 4.348, -12.606], [1.437, 2.38, -12.549], [-3.827, 9.281, -12.386], [-2.393, 3.122, -11.688], [-0.804, 7.901, -11.435], [-6.401, 5.778, -11.47], [-0.036, 4.064, -11.434], [-4.077, 6.677, -11.33], [-5.401, 8.435, -10.315], [-3.677, 4.622, -10.3], [-4.237, 10.706, -10.073], [1.922, 6.949, -9.862], [-2.134, 6.972, -9.728], [-0.095, 5.614, -9.654], [-3.908, 4.034, -7.927], [-5.866, 8.457, -7.884], [-1.925, 2.686, -7.811], [-2.016, 8.315, -7.781], [-3.89, 9.803, -7.819], [-0.04, 4.164, -7.75], [-3.93, 5.5, -5.968], [-7.812, 5.592, -5.86], [-0.015, 5.558, -5.838], [-1.987, 6.91, -5.853], [-5.849, 6.958, -5.954], [1.961, 6.908, -5.841], [-1.96, 8.317, -3.921], [-5.881, 8.317, -3.921], [-1.96, 2.772, -3.921], [-3.921, 4.158, -3.921], [-3.921, 9.703, -3.921], [0.0, 4.158, -3.921], [-3.921, 5.545, -1.96], [0.0, 0.0, -1.96], [0.0, 5.545, -1.96], [-1.96, 6.931, -1.96], [-5.881, 6.931, -1.96], [1.96, 6.931, -1.96], [-1.96, 8.317, 0.0], [-5.881, 8.317, 0.0], [-1.96, 2.772, 0.0], [-3.921, 4.158, 0.0], [-3.921, 9.703, 0.0], [0.0, 4.158, 0.0], [-3.921, 5.545, 1.96], [-7.841, 5.545, 1.96], [0.0, 5.545, 1.96], [-1.96, 6.931, 1.96], [-5.881, 6.931, 1.96], [1.96, 6.931, 1.96], [-1.96, 8.317, 3.921], [1.96, 2.772, 3.921], [-1.96, 2.772, 3.921], [-3.921, 4.158, 3.921], [-3.921, 9.703, 3.921], [0.0, 4.158, 3.921], [-3.934, 5.64, 5.787], [-7.868, 5.528, 5.861], [-0.015, 5.523, 5.926], [-1.986, 7.026, 5.95], [-5.918, 6.943, 5.917], [1.951, 6.932, 5.897], [0.123, 3.812, 7.786], [-4.03, 9.762, 7.837], [-3.336, 4.656, 7.818], [-5.746, 8.06, 8.077], [-2.145, 8.299, 8.126], [-0.455, 6.123, 8.41], [-1.787, 2.257, 8.199], [-0.407, 0.574, 9.42], [0.004, 8.272, 9.328], [-1.771, 4.488, 9.804], [-3.283, 7.096, 9.945], [-5.862, 6.806, 10.116], [-4.532, 4.869, 10.253], [1.42, 3.325, 11.057], [-0.82, 6.657, 10.976], [-2.213, 2.026, 11.046], [-7.072, 5.179, 11.428], [2.387, 5.45, 11.848], [-4.085, 8.349, 11.985], [-0.37, 4.492, 12.05], [-3.332, 3.949, 12.07], [-1.694, 8.77, 12.574], [-5.095, 5.917, 13.08], [-2.399, 6.243, 13.228], [0.24, 6.978, 13.383], [-1.134, 2.486, 13.546], [1.571, 3.497, 13.743], [-3.568, 10.236, 13.862], [-3.057, 3.986, 14.81], [-4.278, 7.688, 14.878], [-0.445, 4.899, 14.944], [-1.683, 8.552, 14.966], [-6.947, 6.866, 15.089], [2.182, 5.842, 14.987], [-2.377, 6.281, 16.287], [1.544, 3.556, 16.541], [-5.014, 5.348, 16.254], [0.253, 7.249, 16.384], [-1.106, 2.68, 16.429], [-3.654, 9.965, 16.567], [-1.691, 8.559, 17.862], [2.184, 5.879, 17.867], [-4.313, 7.595, 17.837], [-3.069, 4.053, 17.825], [-0.447, 5.015, 17.862], [-6.938, 6.741, 17.885], [-2.385, 6.314, 19.305], [1.521, 3.526, 19.297], [-5.039, 5.347, 19.253], [0.294, 7.272, 19.355], [-1.049, 2.657, 19.202], [-3.72, 9.953, 19.32]]}, "structure_relaxed_in_r2scan": {"lattice_angstrom": [[3.921, 5.545, 0.0], [-7.841, 5.545, 0.0], [2.041, -0.431, 36.262]], "species": ["Ir", "Ir", "Ir", "Ir", "Ir", "Ir", "Nb", "Nb", "Nb", "Nb", "Nb", "Nb", "Si", "Ge", "Ir", "Ir", "Ir", "Ir", "Ir", "Si", "Si", "Ge", "Ir", "Ge", "Si", "Si", "Ge", "Ge", "Si", "Ge", "Si", "Si", "Si", "Ge", "Ge", "Si", "Si", "Si", "Ge", "Ge", "Ge", "Si", "Si", "Si", "Ge", "Ge", "Ge", "Si", "Si", "Si", "Ge", "Ge", "Ge", "Si", "Si", "Si", "Ge", "Ge", "Ge", "Si", "Si", "Si", "Ge", "Ge", "Ge", "Si", "Si", "Si", "Ge", "Ge", "Ge", "Si", "Si", "Si", "Ge", "Ge", "Ge", "Ge", "Ge", "Ge", "Si", "Si", "Ge", "Si", "Ge", "Ir", "Nb", "Ge", "Ir", "Si", "Si", "Si", "Si", "Si", "Ir", "Ir", "Ir", "Ir", "Si", "Nb", "Nb", "Nb", "Nb", "Nb", "Nb", "Ir", "Ir", "Ir", "Ir", "Ir", "Ir", "Nb", "Nb", "Nb", "Nb", "Nb", "Nb", "Ir", "Ir", "Ir", "Ir", "Ir", "Ir", "Nb", "Nb", "Nb", "Nb", "Nb", "Nb"], "cartesian_positions_angstrom": [[-3.785, 8.924, -15.552], [-1.17, 1.519, -15.544], [-2.504, 5.307, -15.542], [0.11, 6.184, -15.545], [-5.114, 4.418, -15.489], [1.431, 2.423, -15.503], [-3.138, 2.946, -14.317], [-0.431, 3.895, -14.085], [-7.055, 5.598, -14.0], [-4.455, 6.77, -14.058], [-1.923, 7.757, -13.963], [2.185, 4.647, -14.003], [-1.187, 1.499, -13.017], [-2.384, 5.334, -12.901], [0.188, 6.269, -12.821], [-4.883, 4.334, -12.561], [1.33, 2.33, -12.584], [-3.957, 9.378, -12.133], [-2.417, 3.084, -11.661], [-0.81, 7.879, -11.403], [-6.306, 5.782, -11.368], [-0.092, 4.063, -11.379], [-3.983, 6.73, -11.376], [-5.498, 8.274, -10.3], [-3.586, 4.684, -10.285], [-4.158, 10.788, -10.045], [1.945, 6.969, -9.817], [-2.061, 6.906, -9.686], [-0.028, 5.571, -9.56], [-3.901, 4.082, -7.928], [-5.866, 8.42, -7.858], [-1.932, 2.697, -7.78], [-1.999, 8.321, -7.786], [-3.902, 9.779, -7.841], [-0.025, 4.138, -7.687], [-3.918, 5.504, -5.946], [-7.828, 5.576, -5.868], [-0.017, 5.566, -5.814], [-1.986, 6.926, -5.854], [-5.854, 6.924, -5.933], [1.958, 6.909, -5.833], [-1.96, 8.317, -3.921], [-5.881, 8.317, -3.921], [-1.96, 2.772, -3.921], [-3.921, 4.158, -3.921], [-3.921, 9.703, -3.921], [0.0, 4.158, -3.921], [-3.921, 5.545, -1.96], [0.0, 0.0, -1.96], [0.0, 5.545, -1.96], [-1.96, 6.931, -1.96], [-5.881, 6.931, -1.96], [1.96, 6.931, -1.96], [-1.96, 8.317, 0.0], [-5.881, 8.317, 0.0], [-1.96, 2.772, 0.0], [-3.921, 4.158, 0.0], [-3.921, 9.703, 0.0], [0.0, 4.158, 0.0], [-3.921, 5.545, 1.96], [-7.841, 5.545, 1.96], [0.0, 5.545, 1.96], [-1.96, 6.931, 1.96], [-5.881, 6.931, 1.96], [1.96, 6.931, 1.96], [-1.96, 8.317, 3.921], [1.96, 2.772, 3.921], [-1.96, 2.772, 3.921], [-3.921, 4.158, 3.921], [-3.921, 9.703, 3.921], [0.0, 4.158, 3.921], [-3.94, 5.635, 5.789], [-7.868, 5.518, 5.852], [-0.017, 5.519, 5.914], [-1.984, 7.022, 5.969], [-5.93, 6.938, 5.917], [1.952, 6.923, 5.898], [0.094, 3.775, 7.704], [-4.024, 9.716, 7.813], [-3.441, 4.532, 7.814], [-5.759, 8.012, 8.085], [-2.099, 8.296, 8.138], [-0.454, 6.093, 8.398], [-1.796, 2.199, 8.227], [-0.436, 0.49, 9.405], [0.046, 8.193, 9.433], [-1.776, 4.484, 9.75], [-3.245, 7.067, 9.892], [-5.864, 6.71, 10.102], [-4.418, 4.878, 10.243], [1.446, 3.234, 11.028], [-0.696, 6.529, 11.01], [-2.061, 2.095, 11.135], [-7.119, 5.136, 11.431], [2.336, 5.366, 11.698], [-4.072, 8.187, 12.0], [-0.453, 4.238, 11.968], [-3.414, 3.855, 12.097], [-1.733, 8.672, 12.641], [-5.168, 5.846, 13.067], [-2.411, 6.11, 13.283], [0.226, 6.883, 13.413], [-1.173, 2.41, 13.684], [1.522, 3.42, 13.714], [-3.682, 10.105, 13.844], [-3.133, 3.895, 14.854], [-4.322, 7.575, 14.89], [-0.499, 4.814, 14.929], [-1.748, 8.466, 14.999], [-6.977, 6.75, 15.058], [2.156, 5.709, 15.056], [-2.413, 6.183, 16.311], [1.502, 3.443, 16.496], [-5.054, 5.273, 16.244], [0.209, 7.137, 16.365], [-1.144, 2.569, 16.451], [-3.692, 9.879, 16.56], [-1.732, 8.492, 17.856], [2.139, 5.773, 17.872], [-4.351, 7.524, 17.835], [-3.122, 3.965, 17.812], [-0.48, 4.9, 17.843], [-6.964, 6.638, 17.871], [-2.39, 6.227, 19.252], [1.49, 3.426, 19.288], [-5.082, 5.268, 19.284], [0.247, 7.166, 19.342], [-1.105, 2.55, 19.162], [-3.765, 9.877, 19.309]]}}], "notes_on_the_results": {"notes": ["at hole barriers under 0.13 eV the Fermi level is inside r²SCAN's own valence band, whose holes may hold the barrier up", "in 1 of its 4 cells the two crystals have mixed, so the interface isn't abrupt: the barrier there is that of the mixed layer found, and not of the contact's own crystal and face, and the interface energy includes the heat of that reaction, as far as this thin cell and short search let it go", "the search could add or remove atoms at the chemical potentials given, as if from a reservoir, and the interface energy includes what that gained; had the two crystals been their only source, with pure elements left over, the same cells would give 0.89 J/m², or less if those elements reacted in turn"]}, "run_times": ["structure search with the learned potential PET-MAD, 5 runs (88 to 185 atoms): 560 to 955 s each on 16 vCPUs (AMD EPYC).", "r²SCAN relaxation in our DFT code, 4 runs (88 to 185 atoms): 276 to 1,391 s each on 16 vCPUs (AMD EPYC, Intel Xeon).", "r²SCAN single point in our DFT code (136 atoms): 1,135 s on 16 vCPUs (Intel Xeon).", "r²SCAN single point in our DFT code, 3 runs (88 to 185 atoms): 76 to 225 s each on 16 vCPUs (AMD EPYC)."]}